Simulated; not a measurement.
{"formula": "Sr2RhIrSn4", "space_group": "Amm2", "property": "Mössbauer parameters", "of": {"nucleus": "119Sn"}, "method": {"name": "r²SCAN", "program": "dft", "known_error": "In our tests its isomer shifts missed 27 measured ones by 0.12 mm/s on average, and its splittings were typically a quarter off, and too large for tin(II)."}, "notes": ["The parameters are for atoms at rest. Velocities are for the γ ray of 23.87 keV. The splitting has the sign of eQVzz, for the excited level's tabulated quadrupole moment Q of −132 mb (Stone, IAEA, INDC(NDS)-0833, 2021). A site's number counts its element's sites in the structure's order.", "The isomer shift is against CaSnO₃ or SnO₂, from the density at the nucleus by a straight line that is fitted to the measured shifts of 27 sites. How well it ranks similar crystals hasn't been tested.", "Spin–orbit coupling is left out, which can move the gradients at and beside Ir and Sn. In our tests it moved some heavy elements' by next to nothing, and Bi's in Bi₂Se₃ by over half."], "values": {"sites": {"Sn1": {"isomer_shift_mm_per_s": 1.9, "quadrupole_splitting_mm_per_s": -1.03, "Vzz_1e21_V_per_m2": 12.1, "asymmetry": 0.39, "Vzz_axis": "along c"}, "Sn2": {"isomer_shift_mm_per_s": 1.88, "quadrupole_splitting_mm_per_s": -1.18, "Vzz_1e21_V_per_m2": 14.0, "asymmetry": 0.26, "Vzz_axis": "along c"}}, "mean_isomer_shift_mm_per_s": 1.89}, "structure": {"cell": {"a": 7.652, "b": 4.371, "c": 11.683}, "sites": [["Sr", "2a", 0, 0, 0], ["Sr", "2b", 0.5, 0, 0.1178], ["Rh", "2a", 0, 0, 0.2736], ["Ir", "2b", 0.5, 0, 0.8438], ["Sn", "4c", 0.1991, 0, 0.7146], ["Sn", "4c", 0.2998, 0, 0.4006]], "relaxed_in": "r²SCAN", "starting_structure": "a calculated one from the Open Quantum Materials Database"}, "ground_state": {"method": "r²SCAN", "program": "dft", "energy_above_hull_meV_per_atom": 2, "magnetic_order": "none"}, "notes_on_the_results": {"notes": ["By Löwdin's projections, Sn1's valence shell holds 1.35 s and 2.68 p electrons, of which the p orbital along the axis of Vzz holds 0.84 electrons, and the two across it 0.92 each on average; Sn2's valence shell holds 1.35 s and 2.68 p electrons, of which the p orbital along the axis of Vzz holds 0.82 electrons, and the two across it 0.93 each on average. These counts move charge from anions to cations, so they compare only between sites with like neighbours, and to about 0.03 electron. In our tests an imbalance of under 0.2 electron followed the gradient poorly. In a few test crystals an s electron was worth about +3.6 mm/s of shift, and a p electron −0.4."]}, "run_times": {"this_property": ["r²SCAN single point with electric field gradients, 2 runs (8 atoms): 20 s (960 k-points) and 30 s (2,058 k-points) on 16 vCPUs (AMD EPYC).", "r²SCAN single point (8 atoms, 540 k-points): 47 s on 4 vCPUs (AMD EPYC).", "Together these used 16 vCPU-minutes."]}}